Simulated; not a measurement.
{"material": "amorphous NbYO₄ on 4H-SiC", "family": "amorphous insulators on GaN and silicon carbide", "design": {"channel": "4H-SiC", "host": "Y", "guest": "Nb", "share": 0.5, "nitrogen": 0}, "what": "band alignment of amorphous NbYO₄ on 4H-SiC(0001)", "method": "The line-up is the mean of 10 stacks in r²SCAN, and the insulator's edges are the median of 6 vibrating cells in dielectric-dependent PBE0. All were quenched with the learned potential PET-MAD. The channel's edges are HSE06's, with spin–orbit coupling. The code is our DFT code, but for the channel's lattice and spin–orbit shift and the permittivity, which are VASP's. The interfaces are abrupt, with no interlayer. A stack has a gap if r²SCAN gives it over 0.3 eV at its one k-point. The others are averaged in, and the barriers are unsound if they are the majority. VASP is version 6.6.1, in our patched build r9 for the channel, and our patched build r10 for the permittivity. Stacks and cells of the glass are tested by their structures, with limits of our own, and those that fail are left out of the means. A stack fails if no chain of bonds leads through its insulator, if it holds a molecule of N₂, or if it partly crystallised. A cell of the glass fails for either of the last two reasons, and also counts as partly crystallised if neighbouring cations' bond-order vectors q₆ overlap by over 0.5 on average. One with a bond between two anions is also run in r²SCAN on 2×2×2 k-points, and fails unless it has a gap of at least 0.5 eV there. Any that fail several tests are counted under only one. The method's own check against measurements was made without these tests. In 1 of the 6 cells of the glass that count, the relaxation stopped with a force of over 0.1 eV/Å left. The largest is 0.26 eV/Å. In 4 of the 6 cells of the glass that count, the conduction edge passes over a different number of empty levels in the snapshot than at rest, so its shift with the vibrations is partly a change of level. PET-MAD gives forces in two ways, as the gradient of its energy and by a quicker direct prediction, which needn't agree with it. The glass alone was quenched with the gradient. The stacks, and the glasses in the method's own check against measurements, were quenched with the direct forces. On average, the middles of the stacks' films are 82% as dense as the glass. The optical permittivity is from r²SCAN in VASP.", "check_against_measurements": {"summary": "Barriers for holes were compared with 18 photoemission values from three groups, mostly of simple oxides on GaN. A change of insulator within one group's values was 0.63 eV off, against 1.03 eV for predicting no change, but among the metal oxides alone it was hardly better than predicting no change. Barriers for electrons failed the same check (1.6 eV off, no better than no change), and oxynitrides, the interface's own dipole and the other properties are unchecked.", "properties": {"barrier for holes": {"bar": "missed, with an error in a change of 0.63 eV, where 0.5 was allowed and predicting no change gives 1.03", "least_change_taken_as_resolved": "0.65 eV"}}, "failed": {"barrier for electrons": "an error in a change of 1.63 eV, against a bar of 0.50 and 1.60 for predicting no change"}}, "known_limit": "Against 12 measured cases on GaN and SiC, ten of this method's conduction edges were within about 0.8 eV, as often high as low. MgO's was about 3 eV too low, and that of an oxide of Al and Ti 1.5 eV too high. So a change in the barrier for electrons between insulators was no better than predicting none.", "caveats": ["By our own rule, a cell is partly crystallised if its cations' strongest Bragg peak is over half a perfect crystal's. Glassy ones have 0.15 to 0.4 of it, and some lie between.", "The hybrid's gaps of these glasses can miss those of real films by about 2 eV either way. Silica's is 9.9 eV against a measured 8.9 (Afanas'ev and Stesmans, 2000), and MgO's barriers on GaN are 2.3 eV for holes and 0.1 for electrons, against a measured 1.2 and 2.8 (Supardan and colleagues, 2019)."], "percent_of_stacks_with_a_gap": 100.0, "channel_gap_ev": 3.137, "values": {"electron_barrier_ev": -0.13, "hole_barrier_ev": 2.461, "insulator_gap_ev": 5.467, "density_g_cm3": 4.746, "optical_permittivity": 4.052}, "standard_errors_of_sampling": {"electron_barrier_ev": 0.136, "hole_barrier_ev": 0.123, "insulator_gap_ev": 0.108, "density_g_cm3": 0.051, "optical_permittivity": 0.056}, "tests_of_the_structures": {"stacks": {"calculated": 10, "passed": 10}, "cells_of_the_glass": {"calculated": 6, "passed": 6}}, "definitions": "The barrier for holes is the channel's valence edge less the insulator's, and that for electrons is the insulator's conduction edge less the channel's. By our own rule, the glass's valence edge passes over one filled level for every 20 anions, which in oxides usually puts it 0.2 to 0.7 eV under the highest, and with nitrogen can put it further. Its conduction edge passes over up to as many empty levels that are spread over fewer than ten atoms.", "run_times": ["r²SCAN and HSE06 on the channel's crystal in our DFT code (8 atoms): 8 s on 16 vCPUs (Intel Xeon).", "melt and quench of the insulator on the channel with PET-MAD, 10 runs (270 atoms): 675 to 1,665 s each on 16 vCPUs (AMD EPYC, Intel Xeon).", "r²SCAN relaxation of the stack in our DFT code, 10 runs (366 atoms): 184 to 508 s each on 16 vCPUs (AMD EPYC, Intel Xeon).", "melt, quench and vibrations of the glass with PET-MAD, on its energy's gradient, 6 runs (96 atoms): 2,580 to 2,830 s each on 4 vCPUs (AMD EPYC).", "r²SCAN relaxation of the glass in our DFT code, 6 runs (96 atoms): 175 to 1,044 s each on 16 vCPUs (AMD EPYC, Intel Xeon).", "levels of the glass in our DFT code, once with HSE06 and twice with dielectric-dependent PBE0, 6 runs (96 atoms): 197 to 313 s each on 16 vCPUs (AMD EPYC)."]}